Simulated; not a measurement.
{"formula": "Cs3Au2Br7", "space_group": "I4/mmm", "property": "electric field gradients and quadrupole couplings", "method": {"name": "r²SCAN+rVV10", "program": "dft", "known_error": "In our tests on 74 crystals, 83 quadrupole couplings of various elements lay typically 10% from the measured ones, and within 25% four times in five, though small ones can be far off."}, "notes": ["Spin–orbit coupling is left out, which can move the gradients at and beside Au. In our tests it moved some heavy elements' by next to nothing, and Bi's in Bi₂Se₃ by over half."], "caution": "Some of these results are doubtful; see the notes after them.", "structure": {"cell": {"a": 5.402, "c": 27.849}, "sites": [["Cs", "2a", 0, 0, 0], ["Cs", "4e", 0, 0, 0.1799], ["Au", "4e", 0, 0, 0.4049], ["Br", "2b", 0, 0, 0.5], ["Br", "4e", 0, 0, 0.3086], ["Br", "8g", 0, 0.5, 0.0918]], "relaxed_in": "r²SCAN+rVV10", "starting_structure": "a guess, made by putting other elements into a known structure and scaling its cell"}, "values": {"sites": null}, "ground_state": {"method": "r²SCAN+rVV10", "program": "dft", "energy_above_hull_meV_per_atom": 36, "magnetic_order": "none"}, "notes_on_the_results": {"notes": ["The gradients are for atoms at rest. Vzz is the tensor's principal value of largest size, in 10²¹ V/m², and η its asymmetry. C_Q is the size of eQVzz/h, for ¹⁹⁷Au, which has spin 3/2 and Q = +547 mb (Stone, IAEA, INDC(NDS)-0833, 2021). A site's number counts its element's sites in the structure's order. None is given as a value, since a gradient at Au didn't settle.", "The gradient at Au didn't settle, since its Vzz of about −3.68 changes by 2.39 on a coarser mesh of k-points.", "Vzz at other sites: Cs1 −0.03, Cs2 −0.30, Br1 +63.8, Br2 +27.1, Br3 +49.9. Vzz at Cs1 is unsure, since it changes much with the k-points.", "At another element's site that isn't called unsure, a coarser mesh of k-points may change the gradient by up to a quarter, or by 0.04 × 10²¹ V/m² where it is small.", "The remaining notes are on the crystal's structure and ground state.", "In our runs, under 1% of the halogen-rich crystals that began from a measured structure were metals without moments. So the real crystal may distort, split its valences or take moments, and have a gap, though HSE06 seldom opened one in such a metal's own structure."]}, "run_times": {"this_property": ["r²SCAN+rVV10 single point with electric field gradients, 2 runs (12 atoms, 800 eV cutoff): 15 s (243 k-points) and 2.3 min (576 k-points) on 16 vCPUs."]}}